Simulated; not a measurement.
{"formula": "Co3SnO8", "space_group": "P6_3mc", "property": "magnetic ground state among collinear orders", "method": {"name": "r²SCAN+U (U = 2.3 eV on Co)", "program": "dft", "known_error": "On oxides and halides with a U in our tests, it told rightly whether a magnet has a net moment or is an antiferromagnet in 158 of 184, missed measured ordered moments by 0.3 μB on average, and gave an order to 10 of 11 that really have none. Its competing phases and elements may have used any of our builds. Put on one zero, their energies agreed within 0.13 meV per atom in nine of ten, but about one magnetic run in fifty ended in another state."}, "notes": ["The moments are spins alone, and a site's is that within a sphere whose radius is about 0.4 of its atom's shortest bond.", "A label such as O1 counts that element's sites, in the structure's order.", "The values with spin–orbit coupling rest on a further run, with no atom moved and the spins started along c. All the others leave it out.", "In our tests on oxides, the gap in r²SCAN with a U missed measured ones by 0.5 eV on average, and was about as often too wide as too narrow."], "caution": "Some of these results are doubtful; see the notes after them.", "values": {"magnetic_order": "ferromagnetic", "kind_of_order_is_decided_in_this_method": false, "net_moment_μB_per_formula_unit": 3.0, "magnetisation_T": 0.28, "site_moments_μB": {"Co": 0.94, "O1": -0.2, "O2": -0.17, "O3": 0.09}, "with_spin_orbit": {"sizes_of_spin_moments_μB": {"Co": 0.94, "O": {"from": 0.0, "to": 0.2}}, "net_spin_moment_μB_per_formula_unit": 3.0}, "without_it_on_the_same_k_points": {"sizes_of_spin_moments_μB": {"Co": 0.94, "O": {"from": 0.0, "to": 0.2}}, "net_spin_moment_μB_per_formula_unit": 3.0}, "list_of_orders": [{"order": "parallel spins", "energy_meV_per_magnetic_atom": 0}, {"order": "spins opposed in none of the Co–Co pairs at 2.79 Å, 2/3 at 2.82 Å and 2/3 at 4.90 Å", "energy_meV_per_magnetic_atom": 0.3}, {"order": "spins opposed in none of the Co–Co pairs at 2.79 Å, none at 2.82 Å and half at 4.90 Å", "energy_meV_per_magnetic_atom": 0.4}, {"order": "spins opposed in 2/3 of the Co–Co pairs at 2.79 Å, none at 2.82 Å and none at 4.90 Å", "energy_meV_per_magnetic_atom": 0.4}]}, "structure": {"cell": {"a": 5.61, "c": 9.236}, "sites": [["Co", "6c", 0.1675, 0.8325, 0], ["Sn", "2b", "1/3", "2/3", 0.2785], ["O", "2a", 0, 0, 0.105], ["O", "2b", "1/3", "2/3", 0.8937], ["O", "6c", 0.1571, 0.8429, 0.3959], ["O", "6c", 0.4838, 0.5162, 0.1129]], "relaxed_in": "r²SCAN+U (U = 2.3 eV on Co)", "starting_structure": "a calculated one from the Alexandria database"}, "ground_state": {"method": "r²SCAN+U", "program": "dft", "energy_above_hull_meV_per_atom": 187}, "notes_on_the_results": {"notes": ["By their coarse meshes of k-points, the list's energies can be several meV off.", "The lowest orders that were compared lie within 1 meV per magnetic atom of each other, so in this method the crystal would order only below about 10 K, if at all, unless other pairs of spins couple more strongly.", "The magnetic order is undecided, since the lowest states are too close to rank with confidence. One of them has opposed spins and no net moment, and the values are for another.", "This is the lowest state found from 20 collinear starts. The list's distances and energies, per Co, are from rougher runs with fewer k-points, on the structure relaxed from parallel spins. With the two compared states relaxed and with the full k-points, the best other state lies 0.2 meV per Co higher. In the rougher runs, an opposed order at +1.8 meV per Co has a gap in r²SCAN+U that is 0.12 eV narrower than parallel spins'. The list leaves out further states, from +0.8 up.", "The electrons with a U may settle in several states, and this is the lowest that a search found in this cell. A run that starts from free atoms' orbitals, with high parallel spins, ends instead in a metal with moments of 2.4 μB. That lies 263 meV per atom above the lowest state that a search of the orbitals finds, with both on a starting guess that a learned potential had relaxed and DFT hadn't."]}}